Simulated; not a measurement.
{"material": "amorphous C₃₈Si₃₇H₂₅ at 1.793 g/cm³", "nominal_atomic_percent": {"C": 38.0, "H": 25.0, "Si": 37.0}, "how_its_cells_were_made": "Learned potentials (NEPs) cooled 6 melts of about 120 atoms (starting temperature 3200 to 3600 K) at 7 to 7.9 K/ps, at the stated density. Of several coolings of each, the amorphous one of lowest energy was annealed by the learned potential PET-MAD. The amorphous ones were 6 from the NEP fitted to PBEsol. VASP, in r²SCAN+rVV10 without spin, then relaxed each glass's atoms at 0 K. Springs hindered gas molecules from forming while it was hot. The density is an input. So fast a quench leaves far more dangling bonds than a real film has, and the composition may really crystallise or unmix.", "cells": 6, "density": {"method": "It's an input.", "g_per_cm3": 1.79}, "pressure": {"method": "The static pressure at that density, in r²SCAN+rVV10 by our DFT code.", "known_error": "It was within 1.5 GPa of VASP's in 19 films. It depends on the quench, and isn't a prediction of a deposited film's stress.", "gpa": -2.1}, "thermal_conductivity": {"method": "Calculated by the harmonic theory of Allen and Feldman, in r²SCAN+rVV10 without spin, by our plane-wave PAW DFT code. That relaxed each cell's atoms again at its volume, to 0.003 eV/Å, and found its force constants by perturbation theory, at 500 eV and the k-point (¼, ¼, ¼). They were interpolated to 4×4×4 wavevectors, with the long-ranged forces of the Born charges. Those forces are left out in cells 1, 2, 3, 4 and 5, and the levels there are smeared by 0.05 eV. A mode's diffusivity sums its couplings to the others by the heat flux, and we gave that sum's delta function a Gaussian's standard deviation of 1.8 meV, which is four spacings of the lower half of the modes. The modes have Bose–Einstein statistics, and the structure is frozen at every temperature. Anharmonicity, the long free paths of sound waves, any electrons' heat and a film's interfaces are left out.", "known_error": "It failed its check, and can read far too low. For 17 films of silicon nitride, silicon and carbon at room temperature, it gave a median 0.7 of the measured value, and 0.4 to 1.0 for eight in ten. It told them apart no better than one constant does. Hydrogenated silicon came out at a third of the measured value, and a bulk diamond-like carbon at under a tenth. Three carbon films read 0.8 to 1.5 at room temperature, and 0.4 to 0.9 at 100 K.", "numerical_tests": "In tests on ten networks' cells, more k-points moved the value at 300 K by 1% or less, and the Born charges' forces by up to 3%. Twice the atoms raised silicon's by 11%. VASP's force constants, with our own sum, agreed within about 1% in one cell.", "cautions": ["Some of these results are doubtful; see the notes after them."], "at_300_k_w_per_m_k": 0.652, "its_standard_error_over_the_cells": 0.02, "by_cell_at_300_k_w_per_m_k": {"1": 0.641, "2": 0.617, "3": 0.666, "4": 0.674, "5": 0.707, "6": 0.609}, "thermal_diffusivity_at_300_k_mm2_per_s": 0.438, "by_temperature_w_per_m_k": {"100 K": 0.291, "150 K": 0.428, "200 K": 0.528, "250 K": 0.6, "300 K": 0.652, "400 K": 0.721, "500 K": 0.761, "600 K": 0.786}, "notes_on_the_results": {"cautions": ["In cell 5, halving or doubling the Gaussian changes the value at 300 K by 12%.", "In every cell, halving or doubling the Gaussian changes the value at 100 K by 12 to 26%.", "Cell 1: Its response to a field was very uneven, or off by over 10% by the program's estimate, so it was run again without the field.", "Cell 3: Its response to a field was very uneven, or off by over 10% by the program's estimate, so it was run again without the field."]}}, "minimum_thermal_conductivity": {"method": "Cahill and Pohl's formula, for comparison, with the speeds of sound from Voigt's averages of VASP's r²SCAN+rVV10 elastic constants. For those a learned potential proposed how the ions follow a strain.", "known_error": "For 17 films, the value at 300 K was a median 0.75 of the measured one, and 0.55 to 1.5 for eight in ten. It told them apart no better than one constant does.", "longitudinal_and_transverse_speeds_km_per_s": [7.66, 4.74], "at_300_k_w_per_m_k": 1.3, "at_high_temperature_w_per_m_k": 1.6}, "thermodynamics": {"method": "Our harmonic sums over the same r²SCAN+rVV10 modes of our DFT code, at constant volume.", "known_error": "They weren't checked against measurements. They leave out anharmonicity, expansion, the glass transition and the configurational entropy.", "heat_capacity_j_per_g_k": {"100 K": 0.188, "150 K": 0.362, "200 K": 0.535, "250 K": 0.694, "300 K": 0.83, "400 K": 1.03, "500 K": 1.17, "600 K": 1.26}, "vibrational_entropy_at_300_k_j_per_k_and_mole_of_atoms": 9.15, "zero_point_energy_mev_per_atom": 140.0}, "vibrations": {"method": "Our sums over the same harmonic r²SCAN+rVV10 modes and Allen–Feldman diffusivities of our DFT code, with the cells pooled. A participation ratio is 1 where all atoms share a mode's energy equally.", "known_error": "They weren't checked against measurements. In four cells of various glasses, VASP's wavenumbers agreed within about 5 cm⁻¹ (root mean square). So small a cell describes the lowest band poorly, and overstates a localised mode's participation ratio.", "columns": ["per cent of the modes", "their mean diffusivity in mm²/s", "per cent of the conductivity at 300 K", "their mean participation ratio at Γ", "per cent of the infrared intensity at Γ, by the Born charges of cell 6"], "by_wavenumber_per_cm": {"0 to 200": [6.5, 1.283, 36.2, 0.32, 0.4], "200 to 400": [22.1, 0.505, 42.5, 0.34, 2.2], "400 to 600": [16.7, 0.264, 13.1, 0.29, 6.8], "600 to 800": [22.5, 0.131, 5.5, 0.24, 40.0], "800 to 1000": [19.6, 0.108, 2.6, 0.16, 41.0], "1000 to 1200": [3.4, 0.022, 0.1, 0.04, 4.1], "1200 to 1400": [0.8, 0.001, 0.0, 0.02, 0.3], "1400 to 1600": [0.2, 0.0, 0.0, 0.01, 0.0], "2000 to 2200": [3.7, 0.005, 0.0, 0.01, 5.1], "2200 to 2400": [0.6, 0.002, 0.0, 0.01, 0.0], "2800 to 3000": [1.0, 0.0, 0.0, 0.01, 0.0], "3000 to 3200": [2.9, 0.0, 0.0, 0.01, 0.1]}}, "notes_on_the_results": {"remarks": ["The cells that count have small voids, as 4% of their volume lies over 2.5 Å from any atom."]}, "run_times": ["r²SCAN+rVV10 relaxation, perturbation theory with a field and Allen–Feldman sums in our DFT code, 3 runs (120 to 121 atoms): 1,415 to 1,998 s each on 16 vCPUs (AMD EPYC).", "r²SCAN+rVV10 relaxation, perturbation theory and Allen–Feldman sums in our DFT code, 5 runs (119 to 121 atoms): 1,068 to 1,577 s each on 16 vCPUs (AMD EPYC)."]}